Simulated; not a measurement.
{"series": "Binding of L, with a charge of −1, to give Co(III) with 2 × L, at a net charge of +1", "what_changes": "the ligand L", "about": "These values are gathered from the members' own records, and the series may have further members that aren't given here. A pair of members is compared in the methods that have both. The methods disagree on it if two put it in opposite orders, each by more than any stated margin, and it's otherwise too close to tell if one is within that margin. Signs are counted likewise. A percentage is null where the mean size is within the margin. Agreement between methods doesn't show that they're right.", "quantities": [{"quantity": "log₁₀ K of binding, with 12 outer waters", "methods_and_checks": ["Single points in def2-TZVPD and SMD water, with any CCSD(T) in a local approximation (DLPNO) and near its basis limit, on B3LYP-D4's structures and vibrations of the lowest forms that a learned potential proposed, at 25 °C. Any CCSD(T) has ωB97M-V's outer waters. All methods share their arrangements, which scatter by about 6 kJ/mol a solute, so small differences between members may be chance. Against 553 binding constants that were measured, or follow from measured constants, ωB97M-V's values with 12 outer waters were 2.5 powers of ten off on average (50% of their mean size), with a mean error of +1.8. The other methods' average misses were: PBE0-D3(BJ) 3.3, r²SCAN-D4 2.9, CCSD(T) 2.5 (on 131). Between like-charged cases that differ only in the ion or the ligand, the 2741 changes were off by 67% of their measured mean size, and 92% of the 1754 of a power of ten or more had the right sign. Within one oxidation state, the 2708 changes were off by 67% of their measured mean size, and 92% of the 1736 of a power of ten or more had the right sign. The check of ωB97M-V, whose marks were 2 powers of ten, 50% and 85%, was missed."], "members": [{"member": "5-aminotetrazolate, as CH₂N₅⁻", "note": "[Co(CH₂N₅)(H₂O)₅]²⁺ + CH₂N₅⁻ ⇌ [Co(CH₂N₅)(CH₃N₅)(OH)(H₂O)₃]⁺ + H₂O. For a cluster of [Co(CH₂N₅)(H₂O)₅]²⁺: Its CH₂N₅ has a spin population of 1.0 in ωB97M-V, and so is largely a radical. The centre's oxidation state is only formal. Its record lists a doubt.", "ωB97M-V": 4.7, "PBE0-D3(BJ)": 1.0, "r²SCAN-D4": 16.0}, {"member": "acetate, as C₂H₃O₂⁻", "note": "[Co(C₂H₃O₂)(H₂O)₅]²⁺ + C₂H₃O₂⁻ ⇌ [Co(C₂H₃O₂)₂(H₂O)₄]⁺ + H₂O.", "ωB97M-V": 4.4, "PBE0-D3(BJ)": 5.8, "r²SCAN-D4": 5.3, "CCSD(T)": 4.2}, {"member": "chloride, as Cl⁻", "note": "[CoCl(H₂O)₅]²⁺ + Cl⁻ ⇌ [CoCl₂(H₂O)₄]⁺ + H₂O. Its record lists a doubt.", "ωB97M-V": -0.6, "PBE0-D3(BJ)": -0.4, "r²SCAN-D4": -0.6, "CCSD(T)": 0.1}, {"member": "fluoride, as F⁻", "note": "[CoF(H₂O)₅]²⁺ + F⁻ ⇌ [CoF₂(H₂O)₄]⁺ + H₂O.", "ωB97M-V": -0.3, "PBE0-D3(BJ)": -0.7, "r²SCAN-D4": -1.2, "CCSD(T)": 0.9}, {"member": "glycinate, as C₂H₄NO₂⁻", "note": "[Co(C₂H₄NO₂)(H₂O)₄]²⁺ + C₂H₄NO₂⁻ ⇌ [Co(C₂H₄NO₂)₂(H₂O)₂]⁺ + 2 H₂O.", "ωB97M-V": 12.5, "PBE0-D3(BJ)": 13.9, "r²SCAN-D4": 11.8, "CCSD(T)": 12.7}, {"member": "nitrate, as NO₃⁻", "note": "[Co(NO₃)(H₂O)₅]²⁺ + NO₃⁻ ⇌ [Co(NO₃)₂(H₂O)₄]⁺ + H₂O.", "ωB97M-V": -1.0, "PBE0-D3(BJ)": -0.5, "r²SCAN-D4": 0.8, "CCSD(T)": -0.1}, {"member": "peroxide, as HO₂⁻", "note": "[Co(HO₂)(H₂O)₅]²⁺ + HO₂⁻ ⇌ [Co(H₂O₂)(O₂)(H₂O)₄]⁺ + H₂O. For a cluster of [Co(HO₂)(H₂O)₅]²⁺: Its HO₂ has a spin population of 1.0 in ωB97M-V, and so is largely a radical. The centre's oxidation state is only formal. For a cluster of [Co(H₂O₂)(O₂)(H₂O)₄]⁺: Its O₂ has a spin population of 1.1 in ωB97M-V, and so is largely a radical. The centre's oxidation state is only formal. Its record lists a doubt.", "ωB97M-V": 10.2, "PBE0-D3(BJ)": 10.1, "r²SCAN-D4": 10.5}, {"member": "phosphate, as H₂PO₄⁻", "note": "[Co(H₂PO₄)(H₂O)₅]²⁺ + H₂PO₄⁻ ⇌ [Co(H₂PO₄)₂(H₂O)₄]⁺ + H₂O. Its record lists a doubt.", "ωB97M-V": 3.0, "PBE0-D3(BJ)": 4.1, "r²SCAN-D4": 3.2}, {"member": "silicate, as H₃SiO₄⁻", "note": "[Co(H₃SiO₄)(H₂O)₅]²⁺ + H₃SiO₄⁻ ⇌ [Co(H₃SiO₄)₂(H₂O)₄]⁺ + H₂O.", "ωB97M-V": 5.9, "PBE0-D3(BJ)": 4.9, "r²SCAN-D4": 4.8}], "agreement": {"margin": 0.5, "all methods": {"on_each_member's_sign": {"agree": 6, "disagree": 2, "too_close_to_tell": 1}, "on_each_pair's_order": {"agree": 27, "disagree": 8, "too_close_to_tell": 1}}, "PBE0-D3(BJ) against ωB97M-V": {"on_each_member's_sign": {"agree": 6, "disagree": 0, "too_close_to_tell": 3}, "on_each_pair's_order": {"agree": 30, "disagree": 2, "too_close_to_tell": 4}, "mean_difference": -0.0667, "mean_absolute_difference_as_percent_of_the_mean_size": 23.0, "mean_absolute_difference_in_changes_between_members_as_percent_of_their_mean_size": 31.0}, "r²SCAN-D4 against ωB97M-V": {"on_each_member's_sign": {"agree": 7, "disagree": 1, "too_close_to_tell": 1}, "on_each_pair's_order": {"agree": 28, "disagree": 4, "too_close_to_tell": 4}, "mean_difference": 1.31, "mean_absolute_difference_as_percent_of_the_mean_size": 40.4, "mean_absolute_difference_in_changes_between_members_as_percent_of_their_mean_size": 60.9}, "CCSD(T) against ωB97M-V": {"on_each_member's_sign": {"agree": 2, "disagree": 0, "too_close_to_tell": 3}, "on_each_pair's_order": {"agree": 8, "disagree": 0, "too_close_to_tell": 2}, "mean_difference": 0.56, "mean_absolute_difference_as_percent_of_the_mean_size": 17.0, "mean_absolute_difference_in_changes_between_members_as_percent_of_their_mean_size": 10.9}}}, {"quantity": "log₁₀ K of binding, with no outer waters", "methods_and_checks": ["Single points in def2-TZVPD and SMD water, with any CCSD(T) in a local approximation (DLPNO) and near its basis limit, on B3LYP-D4's structures and vibrations of the lowest forms that a learned potential proposed, at 25 °C. Each species' form was chosen by ωB97M-V, allowing for outer waters, and so needn't be its lowest without them, or in another method. Against 553 binding constants that were measured, or follow from measured constants, ωB97M-V's values with no outer waters were 9.3 powers of ten off on average (185% of their mean size), with a mean error of +9.3. The other methods' average misses were: PBE0-D3(BJ) 10.0, r²SCAN-D4 10.1, LC-ωPBE-D3(BJ) 10.4, CCSD(T) 9.1 (on 188). Between like-charged cases that differ only in the ion or the ligand, the 2741 changes were off by 121% of their measured mean size, and 93% of the 1754 of a power of ten or more had the right sign. Within one oxidation state, the 2708 changes were off by 120% of their measured mean size, and 93% of the 1736 of a power of ten or more had the right sign. The check of ωB97M-V, whose marks were 2 powers of ten, 50% and 85%, was missed."]}, {"quantity": "the product's shortest bond from the centre to that ligand, in Å", "methods_and_checks": ["B3LYP-D4 in C-PCM water, with no outer waters. Each species' form was chosen by ωB97M-V, allowing for outer waters, and so needn't be its lowest without them, or in another method."], "members": [{"member": "5-aminotetrazolate, as CH₂N₅⁻", "note": "In [Co(CH₂N₅)(CH₃N₅)(OH)(H₂O)₃]⁺.", "B3LYP-D4": 1.888}, {"member": "acetate, as C₂H₃O₂⁻", "note": "In [Co(C₂H₃O₂)₂(H₂O)₄]⁺.", "B3LYP-D4": 1.886}, {"member": "chloride, as Cl⁻", "note": "In [CoCl₂(H₂O)₄]⁺. For [CoCl₂(H₂O)₄]⁺: Its closed shell is unstable: letting the spins polarise lowers PBE0's energy by 0.01 eV in a small basis, but the energies are the closed shell's.", "B3LYP-D4": 2.251}, {"member": "fluoride, as F⁻", "note": "In [CoF₂(H₂O)₄]⁺.", "B3LYP-D4": 1.83}, {"member": "glycinate, as C₂H₄NO₂⁻", "note": "In [Co(C₂H₄NO₂)₂(H₂O)₂]⁺.", "B3LYP-D4": 1.872}, {"member": "nitrate, as NO₃⁻", "note": "In [Co(NO₃)₂(H₂O)₄]⁺.", "B3LYP-D4": 1.905}, {"member": "peroxide, as HO₂⁻", "note": "In [Co(H₂O₂)(O₂)(H₂O)₄]⁺. For [Co(H₂O₂)(O₂)(H₂O)₄]⁺: Its O₂ has a spin population of 1.1 in ωB97M-V, and so is largely a radical. The centre's oxidation state is only formal.", "B3LYP-D4": 2.086}, {"member": "phosphate, as H₂PO₄⁻", "note": "In [Co(H₂PO₄)₂(H₂O)₄]⁺.", "B3LYP-D4": 1.889}, {"member": "silicate, as H₃SiO₄⁻", "note": "In [Co(H₃SiO₄)₂(H₂O)₄]⁺.", "B3LYP-D4": 1.864}]}]}